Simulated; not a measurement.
{"formula": "CsYMnSe3", "space_group": "Cmcm", "property": "magnetic ordering temperature, exchange couplings and magnons", "method": {"name": "r²SCAN linear response, with a classical Monte Carlo", "program": "The DFT code and UppASD 6.0.2", "known_error": "On insulators it came within a fifth of the measured ordering temperature for 10 of 16 in our first test, but within a quarter for only 3 of 11 in a second, where it gave 0.5 to 5 times the measured one."}, "notes": ["The spins are turned slightly, with all the electrons free to relax, and the energy is mapped on E = −Σ J e·e over pairs of unit vectors, so a positive J favours parallel spins.", "The magnons are from linear spin-wave theory without anisotropy.", "The response is on a k-mesh of 36 points, with 252 empty bands and a smearing of 0.05 eV.", "The Curie–Weiss temperature is much rougher than an ordering temperature, and can have the wrong sign where couplings compete.", "A coupling's neighbours are the number of such pairs that an atom of its first site has, on average.", "With the same couplings, quantum spins S would have mean-field and Curie–Weiss temperatures (S + 1)/S times as large as these classical ones.", "For Cr, Mn, Fe and Ni, r²SCAN's couplings are about 1.1 to 1.7 times too strong (judging by Alaei et al., arXiv:2504.15764). Classical spins order too low, which partly hides that in the temperature.", "The remaining notes are on the crystal's structure and ground state.", "Without a U, the gap in r²SCAN+rVV10 of a compound with moments on an open d shell can be several times too narrow.", "r²SCAN+rVV10 can choose the wrong magnetic order, or give one to a crystal that really has none."], "caution": "Some of these results are doubtful; see the notes after them.", "structure": {"cell": {"a": 4.17, "b": 15.766, "c": 11.017}, "sites": [["Cs", "4c", 0, 0.2601, 0.25], ["Y", "4a", 0, 0, 0], ["Mn", "4c", 0, 0.5404, 0.25], ["Se", "4c", 0, 0.9468, 0.25], ["Se", "8f", 0, 0.3804, 0.5553]], "relaxed_in": "r²SCAN+rVV10", "starting_structure": "a calculated one from the Materials Project"}, "values": {"neel_temperature_K": 96, "mean_field_temperature_K": 221, "curie_weiss_temperature_K": -279, "model_keeps_the_order": true, "magnon_bandwidth_meV": 27, "fastest_magnon_speed_km_per_s": 17, "slowest_magnon_speed_km_per_s": 0.16, "mean_spins_with_what_they_induce_μB": {"Mn": 4.9}, "chief_couplings": [{"pair": "Mn–Mn", "distance_Å": 4.17, "neighbours": 2, "spins": "opposed", "J_meV": -19.8}, {"pair": "Mn–Mn", "distance_Å": 5.65, "neighbours": 2, "spins": "parallel", "J_meV": -3.8}, {"pair": "Mn–Mn", "distance_Å": 7.03, "neighbours": 4, "spins": "opposed", "J_meV": -6.2}, {"pair": "Mn–Mn", "distance_Å": 8.85, "neighbours": 4, "spins": "half opposed", "J_meV": -0.14}]}, "ground_state": {"method": "r²SCAN+rVV10", "program": "dft", "energy_above_hull_meV_per_atom": 0, "magnetic_order": "antiferromagnetic"}, "notes_on_the_results": {"notes": ["In this calculation it is an insulator.", "All of one atom's couplings add up to: Mn +57.1 meV. In such a sum each counts as positive where it favours this order. The model fades them out between 7 and 14 Å, and each sum is of the faded ones, though the chief couplings are given whole. In the model, parallel spins lie 65 meV per spin above this order, with the structure held.", "In the model this order is stable against every small turn, so no spiral, canting or other order lies lower.", "In one direction its order has next to no stiffness, since its layers or chains are hardly coupled or since couplings cancel, and a lone layer or chain of such spins never quite orders. So the Monte Carlo's figure is only an estimate: the temperature at which the order spreads across the finite sample that was simulated, or across one of its layers. Whether and where the real crystal orders would depend on its anisotropy and on quantum fluctuations, which are left out."]}, "run_times": {"this_property": ["r²SCAN single point (24 atoms, 24 k-points, spin-polarised, light settings): 21 s on 16 vCPUs (Intel Xeon).", "r²SCAN single point with exchange couplings (24 atoms, 36 k-points, spin-polarised): 8.5 min on 32 vCPUs (Intel Xeon).", "UppASD, classical Heisenberg Monte Carlo temperature scan with the model's ground state and spin waves (4 spins and 140 couplings per cell, supercells of some thousands of spins): 33 s on 16 vCPUs (AMD EPYC).", "Together these used 4.8 vCPU-hours."]}}